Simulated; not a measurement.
{"formula": "Fe2TiO4", "space_group": "Imma", "property": "relaxed structure and ground state", "method": {"name": "rVV10", "program": "VASP 6.6.1", "in_general": "The crystal is relaxed with density functional theory in VASP, a plane-wave PAW code, using rVV10, a nonlocal van der Waals functional, with spin. DFT starts from a learned potential's guess (PET-MAD or PET-OMat) where that lies near the starting structure, and from the starting structure too where the guess goes far. A few collinear magnetic orders are tried wherever a moment survives, and the relaxation keeps the starting symmetry unless such an order lowers it. All this is at 0 K, for perfectly ordered crystals, without zero-point energy, spin–orbit coupling or a Hubbard U. VASP gives the energies, forces and stresses, and our own optimiser moves the atoms and the cell, with the stress corrected for the finite cutoff.", "caveats": ["This functional's exchange is a GGA's, which makes a magnetic insulator's gap far too narrow, or closes it. In our test rev-vdW-DF2 gave NiCl₂ 1.0 eV, where HSE06 gave 4.2.", "The ground state's runs didn't search the filling of the open d or f shell, so a state of lower energy, perhaps with a gap, may have been missed.", "The real crystal is a cubic inverse spinel, with Ti and Fe mixed on the octahedral sites. This is an ordered model of it, in Imma, whose a and b axes lie at 45° to the cube's."]}, "notes": ["This functional's exchange is a GGA's, which makes a magnetic insulator's gap far too narrow, or closes it. In our test rev-vdW-DF2 gave NiCl₂ 1.0 eV, where HSE06 gave 4.2."], "values": {"volume_Å3_per_atom": 10.93, "density_g_per_cm3": 4.85, "formation_energy_eV_per_atom": -1.998, "band_gap_eV": 0.0, "magnetic_order": "ferrimagnetic", "net_spin_moment_μB_per_formula_unit": 0.15, "largest_atomic_spin_moment_μB": 3.16}, "structure": {"cell": {"a": 5.887, "b": 6.044, "c": 8.604}, "sites": [["Fe", "4c", 0.25, 0.25, 0.25], ["Fe", "4e", 0, 0.25, 0.6357], ["Ti", "4a", 0, 0, 0], ["O", "8h", 0, 0.0084, 0.2337], ["O", "8i", 0.2324, 0.25, 0.0031]], "relaxed_in": "rVV10", "starting_structure": "a guess, made by putting its elements into the structure of NiFe2O4 from the Materials Project", "before_relaxation": {"space_group": "Imma", "cell": {"a": 6.054, "b": 6.057, "c": 8.507}, "sites": [["Fe", "4c", 0.25, 0.25, 0.25], ["Fe", "4e", 0, 0.25, 0.6225], ["Ti", "4a", 0, 0, 0], ["O", "8h", 0, 0.0135, 0.2477], ["O", "8i", 0.2404, 0.25, 0.0084]]}}, "notes_on_the_results": {"notes": ["Relaxed Fe₂TiO₄: space group Imma, 14 atoms in the primitive cell, 10.93 Å³ per atom, 4.85 g/cm³", "Neighbours: Fe1 has 6 O (4 at 2.08 and 2 at 2.13 Å) [FeO₆ octahedron, angles 84 to 96°]. Fe2 has 4 O (2 at 1.92 and 2 at 1.98 Å) [FeO₄ tetrahedron]. Ti has 6 O (2 at 2.01 and 4 at 2.04 Å) [TiO₆ octahedron, angles 84 to 96°]. O1 has 3 Fe (1 at 1.92 and 2 at 2.08 Å) and 1 Ti at 2.01 Å. O2 has 2 Fe at 1.98 and 2.13 Å and 2 Ti at 2.04 Å. The shortest Fe–Fe distance is 2.94 Å, Fe–Ti 3.01 Å and Ti–Ti 3.02 Å.", "DFT ends in this structure both from the starting structure and from a learned potential's guess.", "Formation energy: −1.998 eV per atom, from ferromagnetic bcc Fe (space group Im-3m), hcp Ti (space group P6_3/mmc) and O₂ molecules.", "Magnetism: ferrimagnetic, with a net moment of 0.15 μB per formula unit (μ₀M = 0.022 T). Spins are parallel out to 2.94 Å, and opposed in all of the Fe1–Fe2 pairs at 3.50 Å and in none of the Fe2–Fe2 pairs at 3.54 Å. The moments within atomic spheres, whose radii are about 0.4 of each atom's shortest bond and so grow with it, are Fe1 −3.16, Fe2 3.09, Ti −0.03 μB.", "This is the lowest state found from 14 collinear starts. On the structure relaxed from parallel spins, rougher runs with fewer k-points give the states these energies in meV per Fe, by the share of pairs that are opposed: this order (none of Fe1–Fe1 at 2.99 Å, all of Fe1–Fe2 at 3.51 Å, all at 3.63 Å and none of Fe2–Fe2 at 3.77 Å), −70; none of Fe1–Fe1 at 2.99 Å, all of Fe1–Fe2 at 3.51 Å, none at 3.63 Å and all of Fe2–Fe2 at 3.77 Å, −52; none of Fe1–Fe1 at 2.99 Å, half of Fe1–Fe2 at 3.51 Å, all at 3.63 Å and half of Fe2–Fe2 at 3.77 Å, −46; all of Fe1–Fe1 at 2.99 Å, half of Fe1–Fe2 at 3.51 Å, half at 3.63 Å and none of Fe2–Fe2 at 3.77 Å, −30; parallel, 0. With each relaxed and with the full k-points, this state lies 91 meV per Fe below parallel spins. The list leaves out further states, from −38 up.", "Band gap (rVV10): none, so it is a metal. The density of states at the Fermi level, averaged over about 0.1 eV, is 0.97 per eV per atom. Its spin polarisation is 11%, in favour of the minority spin."]}, "run_times": {"this_calculation": ["The learned potential PET-OMat, first guess at the structure, which DFT may not use (14 atoms): 14 s on 4 vCPUs (AMD EPYC).", "VASP, rVV10 single point, 27 runs (14 atoms): from 67 s (3×3×3 k-mesh, spin-polarised, light settings) to 11 min (300 k-points, spin-polarised) on 16 vCPUs, summing to 1.9 h.", "VASP, rVV10 single point, 22 runs (spin-polarised, light settings): from 4.2 min (28 atoms, 54 k-points) to 70 min (28 atoms, 64 k-points) on 32 vCPUs, summing to 4.1 h.", "The learned potential PET-OMat, finite-difference Hessian to precondition DFT's relaxation, 12 runs: from 8 s (14 atoms) to 17 s (28 atoms) on 4 vCPUs (AMD EPYC), summing to 2.1 min.", "VASP, rVV10 relaxation, 8 runs (14 atoms, spin-polarised): from 17 min (5×5×5 k-mesh, 3 steps) to 45 min (5×5×5 k-mesh, 10 steps) on 16 vCPUs, summing to 4.1 h.", "VASP, rVV10 relaxation, 4 runs (28 atoms, spin-polarised): from 69 min (72 k-points, 6 steps) to 7.7 h (72 k-points, 20 steps) on 32 vCPUs, summing to 12 h.", "VASP, rVV10 single point with band energies (14 atoms, 300 k-points, bands at 153 k-points, spin-polarised): 20 min on 16 vCPUs (AMD EPYC).", "Together these used 605 vCPU-hours."]}}